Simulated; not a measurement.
{"formula": "Cs6CrAs4", "space_group": "P6_3mc", "property": "relaxed structure and formation energy", "method": {"name": "r²SCAN+rVV10", "program": "dft"}, "notes": ["A learned potential took the relaxation's first steps, and DFT finished it. No distortion of lower symmetry was looked for, except any that an order of spins or orbitals brings, so the crystal may be unstable against one.", "The hull is built from a list of measured and predicted phases of these elements, in the same method. Most of those were relaxed by a learned potential and then loosely by DFT, which in a few left the potential's cell as it was.", "In our tests the cohesive energies of 22 transition metals missed by 0.4 eV per atom on average, and a compound carries its elements' errors in proportion.", "A label such as Cs1 counts that element's sites, in the structure's order.", "Our list of phases has no other structure of this formula, so none was compared.", "r²SCAN puts the magnetic metals Cr, Fe and Co too low in energy beside many of their compounds, so one that has been made can seem unstable, most of all where that element is among its competing phases. In our tests, the formation energies of CoSb, Co₂P, Zr₂Co, HfCo₂, FeGe, FeSi and Cr₃Si lay about 0.1 to 0.2 eV per atom above measured ones, but those of Pt's alloys with Cr or Fe (CrPt₃, FePt, FePt₃ and Fe₃Pt) lay about as far below."], "caution": "Some of these results are doubtful; see the notes after them.", "values": {"formation_energy_eV_per_atom": -0.498, "energy_above_hull_meV_per_atom": 36, "cohesive_energy_eV_per_atom": 2.38, "band_gap_eV": 0.15, "gap_is_direct": false, "least_direct_gap_eV": 0.36, "density_g_per_cm3": 4.35, "volume_Å3_per_atom": 39.85, "magnetic_order": "none", "dimensions_of_bonding": 3, "is_polar": true, "nearest_neighbours_Å": {"Cr–As": 2.29, "Cs–As": 3.51}, "neighbours": {"Cs1": "4 As (1 at 3.51, 1 at 3.54 and 2 at 3.71 Å) [CsAs₄, with angles of 64, 102, 110 and 139°]", "Cs2": "6 As at 3.62 to 4.03 Å, 1 Cr at 3.88 Å and 6 Cs (2 at 4.02, 2 at 4.13 and 2 at 4.18 Å)", "Cr": "4 As (1 at 2.29 and 3 at 2.30 Å) [CrAs₄ tetrahedron]", "As1": "1 Cr at 2.29 Å and 9 Cs (3 at 3.51, 3 at 3.85 and 3 at 4.03 Å)", "As2": "1 Cr at 2.30 Å and 7 Cs at 3.54 to 3.71 Å"}, "lowest_mixture_of_other_formulas": [{"formula": "Cs5As4", "space_group": "C2/m", "share_of_atoms": 0.545, "formation_energy_eV_per_atom": -0.624, "structure_is_by_analogy": true}, {"formula": "Cs2As", "space_group": "Pnma", "share_of_atoms": 0.364, "formation_energy_eV_per_atom": -0.535, "structure_is_by_analogy": true}, {"formula": "Cr", "share_of_atoms": 0.091}], "energy_above_that_mixture_meV_per_atom": 36}, "structure": {"cell": {"a": 10.733, "c": 8.788}, "sites": [["Cs", "6c", 0.145, 0.855, 0], ["Cs", "6c", 0.4633, 0.5367, 0.3093], ["Cr", "2b", "1/3", "2/3", 0.7084], ["As", "2b", "1/3", "2/3", 0.9685], ["As", "6c", 0.2157, 0.7843, 0.6262]], "relaxed_in": "r²SCAN+rVV10", "before_relaxation": {"source": "a calculated one from the Alexandria database", "space_group": "P6_3mc", "cell": {"a": 10.983, "c": 8.938}, "sites": [["Cs", "6c", 0.1468, 0.8532, 0], ["Cs", "6c", 0.4653, 0.5347, 0.3184], ["Cr", "2b", "1/3", "2/3", 0.7135], ["As", "2b", "1/3", "2/3", 0.9738], ["As", "6c", 0.2169, 0.7831, 0.6311]]}}, "notes_on_the_results": {"notes": ["With a gap as narrow as this crystal's, r²SCAN+rVV10 can put the wrong valley lowest, as it does in Ge.", "The formation energy is relative to bcc Cs, antiferromagnetic bcc Cr and grey As.", "The relaxed crystal is itself among the listed phases, one from Alexandria.", "No lower state came from starting with parallel or opposed spins.", "The band gap is indirect, from Γ to K. The least direct gap lies at a point near k = (0.2, 0.2, 0). Here k is in the reciprocal axes of the conventional cell.", "In r²SCAN+rVV10, a gap as narrow as this crystal's is often half the real one, or less."], "on_the_method": {"known_error": "On compounds with a large volume per atom in our tests, it missed measured formation enthalpies by 0.06 eV per atom and volumes by 1.7% on average. Its competing phases and elements may have used any of our builds. Put on one zero, their energies agreed within 0.13 meV per atom in nine of ten, but about one magnetic run in fifty ended in another state."}}, "run_times": {"relaxation_and_ground_state": ["The learned potential PET-OMat, first guess at the structure, which DFT may not use (22 atoms): 5 s on 4 vCPUs (AMD EPYC).", "r²SCAN+rVV10 single point, 9 runs: from 9 s (22 atoms, 3×3×3 k-mesh, spin-polarised, light settings) to 3.2 min (44 atoms, 32 k-points, spin-polarised, light settings) on 16 vCPUs, summing to 6.9 min.", "r²SCAN+rVV10 single point, 2 runs (22 atoms, light settings): 38 s (3×3×3 k-mesh) and 50 s (48 k-points) on 4 vCPUs (Intel Xeon).", "r²SCAN+rVV10 relaxation, 6 runs (22 atoms): from 20 s (80 k-points, 2 steps) to 2.2 min (4×4×4 k-mesh, spin-polarised, 7 steps) on 16 vCPUs (Intel Xeon), summing to 10 min.", "r²SCAN+rVV10 single point with band energies, 2 runs (22 atoms, 36 k-points): 20 s (bands at 41 k-points) and 45 s (bands at 20 k-points) on 16 vCPUs.", "Together these used 4.9 vCPU-hours."]}}